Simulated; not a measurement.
{"formula": "Cs2ScU3O12", "space_group": "R-3m", "property": "plasma frequency and Fermi velocity", "method": {"name": "r²SCAN", "program": "The DFT code and BoltzTraP2 26.3.1", "known_error": "In our tests on 28 metals, its plasma frequencies missed the measured ones by 13% in the median and were mostly too high, most of all in the magnets Fe and FeSn, at 1.7 and 2.6 times the measured."}, "notes": ["BoltzTraP2 interpolated the bands from 189 irreducible k-points. The sums over the Fermi surface are at 300 K, without spin–orbit coupling. The plasma frequency is Drude's, unscreened. All electrons are taken to have one mean free path λ, which isn't calculated. Correlations that make electrons heavier are left out.", "In reality an actinide's 5f bands are much changed by spin–orbit coupling and by correlation, which are left out, so these figures are only a rough guide wherever those bands reach the Fermi level."], "caution": "The crystal's structure or ground state is in some doubt; see the notes after the results.", "structure": {"cell": {"a": 7.982, "c": 18.169}, "sites": [["Cs", "6c", 0, 0, 0.3746], ["Sc", "3a", 0, 0, 0], ["U", "9d", 0.5, 0, 0.5], ["O", "18h", 0.1257, 0.8743, 0.9358], ["O", "18h", 0.1267, 0.8733, 0.1903]], "relaxed_in": "r²SCAN", "starting_structure": "a calculated one from the Alexandria database"}, "values": {"plasma_frequency_eV": 1.1, "rms_fermi_velocity_1e5_m_per_s": 1.5, "resistivity_times_mean_free_path_1e-16_ohm_m2": 66.1, "lowest_plasma_frequency_eV": 0.85, "highest_plasma_frequency_eV": 1.48, "resistivity_times_mean_free_path_along_best_axis_1e-16_ohm_m2": 40.3, "resistivity_times_mean_free_path_along_worst_axis_1e-16_ohm_m2": 97.2}, "ground_state": {"method": "r²SCAN", "program": "dft", "energy_above_hull_meV_per_atom": 51, "magnetic_order": "none"}, "notes_on_the_results": {"notes": ["The plasma frequency is 0.85 eV in the ab plane and 1.48 along c, with a root mean square of 1.10. On their own k-mesh, these sums have 0.38 states per eV and atom at the Fermi level.", "The resistivity times λ is 97.2 × 10⁻¹⁶ Ω m² in the ab plane and 40.3 along c, with a harmonic mean of 66.1.", "The remaining notes are on the crystal's structure and ground state.", "The ground state's Fermi level lies about 0.2 eV below a gap of about 2.0 eV, with 1 hole between them for every 18 atoms.", "By the formula's charges, its anions' p bands have holes, which r²SCAN tends to spread too far. A real crystal would probably trap those, on single anions or between two, and so have a gap."]}, "run_times": {"this_property": ["r²SCAN single point with band energies, 5 runs (18 atoms, 5×5×5 k-mesh): from 10 s (bands at 189 k-points) to 40 s (bands at 320 k-points) on 16 vCPUs, summing to 1.7 min.", "BoltzTraP2, band interpolation and Boltzmann transport, 3 runs (18 atoms, 5 bands): from 3 s (189 irreducible k-points) to 4 s (77 irreducible k-points) on 4 vCPUs (Intel Xeon), summing to 11 s.", "Together these used 28 vCPU-minutes."]}}